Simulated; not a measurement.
{"formula": "MnGa2Se4", "space_group": "I-4", "property": "band gap and magnetic moments under pressure", "method": {"name": "r²SCAN, from cells of slightly less and more volume with the shape and atoms relaxed, at 0 K", "program": "dft", "known_error": "In our tests of r²SCAN on nine mostly stiff crystals without moments, the gap's dE/d ln V was on average 1.0 eV from the measured one and its dE/dP 7 meV per GPa, though a soft crystal's error per GPa can be many times that, and those tests say nothing of a magnet's slopes."}, "notes": ["The remaining notes are on the crystal's structure and ground state.", "r²SCAN can choose the wrong magnetic order, or give one to a crystal that really has none."], "caution": "The crystal's structure or ground state is in some doubt; see the notes after the results.", "values": {"gap_slope_with_pressure_meV_per_GPa": 56.9, "gap_slope_with_log_volume_eV": -2.21, "least_direct_gap_slope_with_log_volume_eV": -2.71, "log_moment_slope_with_log_volume": 0.06, "hydrostatic_bulk_modulus_GPa": 38.8}, "measured": ["The measured bulk modulus is 44 ± 2 GPa (quoted by Gomis et al., Journal of Applied Physics, 2013).", "Crystals usually soften as they warm, so a modulus that is measured at room temperature tends to lie below the true one at 0 K.", "Measured: bulk modulus 44 GPa (low-pressure tetragonal phase, high-pressure X-ray diffraction)."], "structure": {"cell": {"a": 5.699, "c": 10.851}, "sites": [["Mn", "2a", 0, 0, 0], ["Ga", "2b", 0, 0, 0.5], ["Ga", "2c", 0, 0.5, 0.25], ["Se", "8g", 0.2345, 0.2468, 0.6335]], "relaxed_in": "r²SCAN", "starting_structure": "a measured one from the Crystallography Open Database"}, "ground_state": {"method": "r²SCAN", "program": "dft", "energy_above_hull_meV_per_atom": 0, "band_gap_eV": 2.07, "magnetic_order": "antiferromagnetic"}, "notes_on_the_results": {"notes": ["With 2% less and more volume (steps of 0.02 in ln V), and the shape and atoms relaxed, in the same magnetic order, the pressure changes by +0.81 and −0.74 GPa, which is a bulk modulus of 38.8 GPa. Each 1% of volume changes a by 0.39% and c by 0.23%.", "The r²SCAN gap changes by +43 meV when squeezed and by −45 meV when stretched, so dE/d ln V is −2.21 eV and dE/dP is 56.9 meV per GPa.", "The least direct gap changes by +53 meV when squeezed and by −56 meV when stretched, so its dE/d ln V is −2.71 eV and its dE/dP is 69.9 meV per GPa.", "The integral of the spin density's size, which is 0.71 μB per atom, changes by −0.12% when squeezed and by +0.11% when stretched, so d ln m/d ln V is 0.06.", "The remaining notes are on the crystal's structure and ground state.", "Without a U, the gap in r²SCAN of a compound with moments on an open d shell can be several times too narrow."]}, "run_times": {"this_property": ["r²SCAN relaxation in a fixed cell, 9 runs (14 atoms, 126 k-points, spin-polarised): from 73 s (1 step) to 3.3 min (5 steps) on 16 vCPUs (AMD EPYC), summing to 21 min.", "r²SCAN single point with band energies, 3 runs (14 atoms, 126 k-points, bands at 62 k-points, spin-polarised): 37 to 50 s each on 16 vCPUs (AMD EPYC), summing to 2.1 min.", "Together these used 6.2 vCPU-hours."]}}